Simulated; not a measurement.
{"formula": "Ba6Sr2Cu7CoO24", "space_group": "Pmm2", "property": "magnetic ground state among collinear orders", "method": {"name": "r²SCAN", "program": "dft", "known_error": "On oxides and halides that come out as metals without a U in our tests, it told rightly whether a magnet has a net moment or is an antiferromagnet in 25 of 44, and gave moments to 32 of 38 that have no magnetic order. Its competing phases and elements may have used any of our builds. Put on one zero, their energies agreed within 0.13 meV per atom in nine of ten, but about one magnetic run in fifty ended in another state."}, "notes": ["The moments are spins alone, and a site's is that within a sphere whose radius is about 0.4 of its atom's shortest bond.", "A label such as Cu3 counts that element's sites, in the structure's order.", "Moments that are too large can reverse the polarisation's sign, as they do in iron.", "In our tests r²SCAN made most magnetic metals' net moments too large, a few by over half. A weak moment can be several times too large, and even a large one may not be real.", "Without a U, r²SCAN can turn an insulating oxide or halide with moments into a metal."], "caution": "Some of these results are doubtful; see the notes after them.", "values": {"magnetic_order": "ferrimagnetic", "kind_of_order_is_decided_in_this_method": true, "net_moment_μB_per_formula_unit": 2.41, "magnetisation_T": 0.057, "site_moments_μB": {"Cu3": -0.04, "Cu1": -0.05, "Cu4": 0.11, "Cu7": -0.04, "Cu10": 0.07, "Co1": 1.92, "Co2": -1.94, "O2": 0.06, "O3": 0.07, "O1": 0.13, "O4": -0.2, "O7": 0.16, "O12": 0.39, "O10": 0.09, "O9": 0.05, "O8": 0.1, "O11": 0.03, "O14": 0.28, "O20": -0.15, "O18": 0.11, "O13": 0.22, "O17": 0.16, "O16": 0.13, "O19": 0.03, "O21": 0.15, "O22": 0.14}, "spin_polarisation_at_fermi_level_percent": -51, "list_of_orders_from_another_structure_or_filling": [{"order": "parallel spins", "energy_meV_per_magnetic_atom": 0}, {"order": "the ground state's order (spins opposed in 2/3 of the Co–Co pairs at 7.84 Å)", "energy_meV_per_magnetic_atom": 107}, {"order": "no moments", "energy_meV_per_magnetic_atom": 1182}]}, "structure": {"cell": {"a": 7.798, "b": 11.163, "c": 11.242}, "sites": [["Ba", "2e", 0.249, 0, 0], ["Ba", "2f", 0.2534, 0.5, 0.4876], ["Ba", "4i", 0.2478, 0.2515, 0.2467], ["Ba", "4i", 0.2497, 0.2473, 0.7446], ["Sr", "2e", 0.2454, 0, 0.505], ["Sr", "2f", 0.2453, 0.5, 0.001], ["Cu", "1a", 0, 0, 0.2505], ["Cu", "1a", 0, 0, 0.7481], ["Cu", "1b", 0, 0.5, 0.2441], ["Cu", "1b", 0, 0.5, 0.7312], ["Cu", "1c", 0.5, 0, 0.7468], ["Cu", "1d", 0.5, 0.5, 0.2407], ["Cu", "2g", 0, 0.2469, 0.0019], ["Cu", "2g", 0, 0.249, 0.4969], ["Cu", "2h", 0.5, 0.2428, 0.4931], ["Cu", "2h", 0.5, 0.2517, 0.9962], ["Co", "1c", 0.5, 0, 0.2553], ["Co", "1d", 0.5, 0.5, 0.7654], ["O", "2e", 0.2492, 0, 0.2657], ["O", "2e", 0.25, 0, 0.7512], ["O", "2f", 0.2495, 0.5, 0.2316], ["O", "2f", 0.2839, 0.5, 0.7305], ["O", "2g", 0, 0.1177, 0.6247], ["O", "2g", 0, 0.1215, 0.1289], ["O", "2g", 0, 0.1246, 0.3845], ["O", "2g", 0, 0.132, 0.8779], ["O", "2g", 0, 0.3733, 0.6193], ["O", "2g", 0, 0.3783, 0.1092], ["O", "2g", 0, 0.3782, 0.3639], ["O", "2g", 0, 0.4005, 0.8627], ["O", "2h", 0.5, 0.1129, 0.1448], ["O", "2h", 0.5, 0.1161, 0.3779], ["O", "2h", 0.5, 0.1159, 0.6241], ["O", "2h", 0.5, 0.1294, 0.8808], ["O", "2h", 0.5, 0.3597, 0.6047], ["O", "2h", 0.5, 0.3782, 0.108], ["O", "2h", 0.5, 0.3784, 0.3594], ["O", "2h", 0.5, 0.3818, 0.8656], ["O", "4i", 0.25, 0.2408, 0.4939], ["O", "4i", 0.2507, 0.2572, 0.9973]], "relaxed_in": "r²SCAN", "starting_structure": "a calculated one from the Materials Project"}, "ground_state": {"method": "r²SCAN", "program": "dft", "energy_above_hull_meV_per_atom": 169}, "notes_on_the_results": {"notes": ["By their coarse meshes of k-points, the list's energies can be several meV off.", "The runs in the list of orders had another structure, spin state or filling of the orbitals than the ground state, so their energies don't measure the coupling of its spins.", "The polarisation is averaged over about 0.1 eV, and is negative since it favours the minority spin.", "The crystal's relaxation began in space group Amm2 with 40 atoms in the primitive cell, and didn't keep that symmetry.", "Spins are parallel out to 7.80 Å, and opposed in all of the Co1–Co2 pairs at 7.84 Å and in all at 8.00 Å.", "This is the lowest state found from 18 collinear starts. The list's distances and energies, per Co, are from rougher runs with fewer k-points, on the structure relaxed from parallel spins. With the two compared states relaxed and with the full k-points, this state lies 125 meV per Co below parallel spins.", "This order ends lower than in the list, after a relaxation that strains the crystal by up to 1.5% and shifts atoms by up to 0.34 Å."]}}